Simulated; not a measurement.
{"formula": "ZnSnP4O12", "space_group": "C2/c", "property": "lattice thermal conductivity", "of": {"temperature_K": 300}, "method": {"name": "harmonic phonons by finite displacements in r²SCAN", "program": "Our DFT code for the forces and phonopy 4.13 for the interpolation, with our own scripts for the force constants and sums", "known_error": "In our tests of r²SCAN, 11 of 136 crystals with a measured structure had an imaginary mode, and in 7 crystals whose lowest mode was at 20i to 73i cm⁻¹, VASP's lay within 9 cm⁻¹ of it."}, "notes": ["Wavevectors q are in the reciprocal axes of the conventional cell.", "The values leave out spin–orbit coupling.", "The remaining notes are on the crystal's structure and ground state.", "The gap in r²SCAN is typically 20 to 30% too narrow, by our tests."], "caution": "The crystal's structure or ground state is in some doubt; see the notes after the results.", "structure": {"cell": {"a": 12.624, "b": 10.388, "c": 8.904, "beta": 126.07}, "sites": [["Zn", "4e", 0, 0.3196, 0.25], ["Sn", "4a", 0, 0, 0], ["P", "8f", 0.2253, 0.4411, 0.9774], ["P", "8f", 0.2308, 0.2496, 0.2253], ["O", "8f", 0.1099, 0.2101, 0.2112], ["O", "8f", 0.1324, 0.45, 0.4121], ["O", "8f", 0.1322, 0.0408, 0.8736], ["O", "8f", 0.1708, 0.3269, 0.0357], ["O", "8f", 0.1622, 0.1813, 0.6084], ["O", "8f", 0.2099, 0.3789, 0.7997]], "relaxed_in": "r²SCAN", "starting_structure": "a calculated one from the Alexandria database"}, "values": {"conductivity_W_per_m_K": null}, "ground_state": {"method": "r²SCAN", "program": "our DFT code", "energy_above_hull_meV_per_atom": 64, "magnetic_order": "none"}, "notes_on_the_results": {"notes": ["No conductivity was calculated, since the Boltzmann equation needs every phonon to be real.", "There are imaginary modes at 4 of the 6 wavevectors that were calculated. The lowest calculated mode is 100i cm⁻¹ at the zone-boundary point q = (1, 0, 0). It has 61% of its kinetic energy on Sn and 30% on O, and moves the atoms mostly along c. So the crystal would distort at 0 K, unless zero-point motion prevents it. Heat can make such a structure stable, which harmonic phonons can't show.", "The remaining notes are on the crystal's structure and ground state.", "The crystal's relaxation moved far from the starting structure."]}, "run_times": {"this_property": ["Our DFT code, r²SCAN single point, 253 runs: from 12 s (36 atoms, 32 k-points) to 67 s (72 atoms, 16 k-points) on 16 vCPUs, summing to 2.3 h.", "Our DFT code, r²SCAN DFPT permittivity and Born charges with their ground state (36 atoms, 24 k-points, further k-points of its own for the field's response): 47 s on 16 vCPUs (Intel Xeon).", "phonopy, phonon spectrum and thermal properties from given force constants (36 atoms): 15 s on 4 vCPUs (AMD EPYC).", "phonopy, phonon density of states from given force constants (36 atoms): 6 s on 4 vCPUs (AMD EPYC).", "Together these used 37 vCPU-hours."]}}